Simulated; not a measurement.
{"step": "Ni(CO)4* → Ni(CO)3* + CO*", "covered_by": "C2H5*, 2 in the cell, or 2.1 a nm²", "face": "NiAl(110)", "about": "Part of a network of reactions for the thermal atomic layer deposition of NiAl on itself. The slab was cut from the crystal at rev-vdW-DF2's lattice (a = 2.881 Å), and is 6.2 Å thick, with its lowest 50% of atoms held and Al and Ni outermost. In rev-vdW-DF2 it had the lowest surface energy of 8 endings of 5 low-index faces that aren't polar, each in its smallest cell, at chemical potentials midway between those of the film's equilibria with its two neighbouring solids. In rev-vdW-DF2's tests of this slab with Cl, CO and an adatom, a finer k-mesh than the energies' moved an energy of adsorption by up to 0.02 eV (1.2%), a wider cell (where the site was the same) by 0.01 eV (1.1%), and more held layers by 0.04 eV (2.9%), where the percentages are of those energies' mean size.", "method": "Plane-wave PAW DFT in our DFT code. rev-vdW-DF2 made the structures and vibrations, from starts that learned potentials proposed, and r²SCAN+rVV10, optB88-vdW and RPBE are single points on those structures. optB88-vdW is close kin to rev-vdW-DF2, so their agreement shows little. RPBE has no dispersion, so it binds large fragments too weakly, to the slab and to each other. A star marks what is adsorbed. Energies are electronic, with no zero-point energy unless they say so. PET-MAD ran with D3 dispersion. The slab is Al32Ni32, with its lowest 32 atoms held, in a cell of 0.94 nm² by 25 Å, with a dipole correction. Its k-mesh is 2×2 shifted for structures and 3×3 for energies, which are extrapolated from a Gaussian smearing of 0.2 eV. Each energy had a search for lower electronic states. rev-vdW-DF2's also tested for a magnet, and the other methods have spin only where it found one. In a bond or a structure the slab's atoms are marked (s) and the layer's (l), and z is from the slab's highest atom under the layer alone. Atoms count as bonded within 1.22 times the sum of their covalent radii plus 0.1 Å, and hollows of different stacking aren't told apart. Wavenumbers are with the slab held still, so by the reduced mass the stretch of a bond to one of its atoms is too low, by up to about half where that atom is much the lighter. The layer is held still too, so the stretch of a heavy atom's bond to one of its light atoms can be several times too low. The layer's copies are spectators, and whatever the equation names is added to them. Every structure has that same count, which stay whole on the slab but are arranged anew, and its energy is taken against the layer alone, as its own search arranged it, which needn't be the lowest way. What is added can squeeze the spectators into the rest of a small cell, which can cost more than on a wide face at this coverage. Only a metal atom that is added, bare or in a complex, may bond to spectators, and not if one of its ligands is their like. Any other bond to one counts as another species, and so as another step. Whether such a layer would form, or last at a process's temperature, isn't tested here. Each reactant and product is at its lowest found, in a cell of its own with the whole layer. But Ni(CO)4* was sought by landing the free molecule, so a lower form may lie behind a barrier. A path may pass through such a form, and the values still count from the given one.", "the_layer_alone_in_rev-vdW-DF2": {"copies_by_their_bonds": {"C to 1 Al and 1 Ni": 1, "C to 1 Al": 1}}, "search": "The learned potential PET-MAD began 18 scans and 40 guesses with the bonds half made, tried tops in 112 further arrangements of the spectators, and refined the lowest. DFT tried 2 of its lowest paths, and a lower one may exist. Moves between sites, of the spectators too, are taken to be faster than the step.", "known_errors": ["Against 15 barriers of small molecules on Ru, Rh, Ir and NiAl, derived from measurements (three are those of functionals that match molecular beams, one of them RPBE), the mean absolute error was 0.41 eV (46% of the mean size) in rev-vdW-DF2, 0.50 (55%) in r²SCAN+rVV10, 0.35 (39%) in optB88-vdW and 0.16 (18%) in RPBE. On average rev-vdW-DF2 put the 7 from the gas 0.56 eV (77%) too low, the 5 splittings on the surface 0.29 eV (31%) too low and the 3 recombinations 0.28 eV (22%) too high. In rev-vdW-DF2, 29 differences between them of over 0.2 eV (0.87 on average) were 58% off, and 86% had the right sign. So rev-vdW-DF2 missed our pass mark (0.2 eV and 25%, with differences under 50% off and 85% right in sign). RPBE met it. Trends between faces are barely tested. No measured case had a halogen, a precursor or a large ligand, or was on Mo or a silicide.", "In all 26 whole reactions that were checked against tabulated enthalpies (of metal halides, carbonyls and RuO₄), all four methods put the way from the gaseous precursor to the film too far uphill, by a mean 1.6 to 1.9 eV a molecule (47% to 57% of the mean size). Their spread doesn't show this error, and how it's shared among the steps is unknown.", "That check is of clean faces. Among spectators only two values were checked, water's binding among O on Ru and CO's barrier to burning among O on Rh (with 0.44 of a layer, against the measured 0.5), and the mean absolute error was 0.18 eV (20% of the mean size) in rev-vdW-DF2, 0.33 (37%) in r²SCAN+rVV10, 0.18 (21%) in optB88-vdW and 0.27 (30%) in RPBE. These are too few for a pass.", "A lower arrangement may exist. A fragment that is no step's reactant has seldom had such a start.", "Of 161 random states and tops on covered faces, a search twice as long from another seed found one lower by over 0.1 eV for 29 (18%), by 1.12 eV at most, and only a higher one for 25. It found one for 1 of the 2 that had none.", "In 14 random cases with no spin in the narrower cells, VASP's r²SCAN+rVV10 gave the saddles' heights over their two ends within 0.008 eV of this program's on average (1.0% of their mean size), and 0.04 eV at worst."], "outcome": "In DFT a rough band between a minimum of the reactants and one of the products showed no saddle above both, so the top is the highest minimum on it.", "top_above_the_reactants_eV": {"covered": {"rev-vdW-DF2": 0.06, "r²SCAN+rVV10": 0.01, "optB88-vdW": 0.09, "RPBE": -0.01, "range": "0.10 eV, of values near zero (0.08 eV without RPBE)"}, "clean": {"rev-vdW-DF2": 0.0, "r²SCAN+rVV10": 0.0, "optB88-vdW": 0.0, "RPBE": 0.0}}, "top_above_the_free_molecule_eV": {"covered": {"rev-vdW-DF2": -1.63, "r²SCAN+rVV10": -2.22, "optB88-vdW": -1.46, "RPBE": 0.08, "range": "2.30 eV, 171% of their mean size (0.76 eV without RPBE)", "signs": "differ, but only by RPBE's"}, "clean": {"rev-vdW-DF2": -1.73, "r²SCAN+rVV10": -2.12, "optB88-vdW": -1.66, "RPBE": -0.39}}, "rise_of_the_top_from_the_clean_face_eV": {"rev-vdW-DF2": 0.1, "r²SCAN+rVV10": -0.1, "optB88-vdW": 0.2, "RPBE": 0.48, "range": "0.58 eV, 264% of their mean size (0.30 eV without RPBE)", "signs": "differ"}, "entrance": "PET-MAD pressed the molecule through the layer onto the slab and lifted it off in several ways, and DFT relaxed only the highest point of the lowest one or two, with the height of its centre held and springs that keep its bonds from stretching far, which can raise it. A point whose layer then moved by over 0.8 Å is passed over, so the easiest way in may be lower. It lay 5.1 Å from the slab, and at -0.07 eV against the free molecule in rev-vdW-DF2. So no clear barrier over the gas was seen, but the potential may hide one further in. The layer moved by up to 0.4 Å in that relaxation, so a point further in may lie higher.", "rates": {"about": "By transition-state theory, at kT/h over the highest in free energy of the top and the two sides, with no tunnelling, diffusion or count of equivalent paths. Where two fragments meet, a constant is per site, and is to be multiplied by both coverages. The adsorbate's atoms vibrate harmonically on a rigid slab, with imaginary modes and those under 50 cm⁻¹ raised to that, which understates the entropy of what is loosely bound. They leave out the layer's own vibrations and the entropy of its arrangements. The products apart have no energy here, so no rise to them is counted.", "°C": [200, 300, 400], "forward": {"rev-vdW-DF2_zero_point_change_to_the_top_eV": -0.01, "rev-vdW-DF2_prefactor_over_the_top_at_300_°C_per_s": "2.8e+13", "log10_rate_constant_per_s": {"rev-vdW-DF2": [12.8, 13.0, 13.1], "r²SCAN+rVV10": [13.0, 13.1, 13.1], "optB88-vdW": [12.4, 12.7, 12.9], "RPBE": [13.0, 13.1, 13.1], "range": [0.6, 0.4, 0.2], "range_without_RPBE": [0.6, 0.4, 0.2]}}, "from_the_gas": {"about": "Of an ideal gas that is trapped at every collision, and then either leaves or takes this step, on 15 sites a nm². It assumes a free way to where the path begins, which may be a ready hole in the layer, so the real chance may be orders of magnitude lower.", "collisions_per_site_and_s_at_10_Pa": [6200.0, 5600.0, 5200.0], "log10_chance_per_collision_if_the_way_in_is_free": {"rev-vdW-DF2": [0.0, 0.0, 0.0], "r²SCAN+rVV10": [0.0, 0.0, 0.0], "optB88-vdW": [0.0, 0.0, 0.0], "RPBE": [-6.3, -6.0, -5.6], "range": [6.3, 6.0, 5.6], "range_without_RPBE": [0.0, 0.0, 0.0]}}}, "in_rev-vdW-DF2": {"apart": {"Ni(CO)4*": "Ni to 2 Al and 2 Ni; C to 1 Ni (×2)"}, "along_the_path": {"before": {"eV_against_the_top_on_the_structures_mesh": 0.0, "parting_Ni1–C6_Å": 2.15, "bonded": "Ni to 2 Al and 2 Ni; C to 1 Ni (×2)"}, "top": {"eV_against_the_top_on_the_structures_mesh": 0.0, "parting_Ni1–C6_Å": 2.15, "bonded": "Ni to 2 Al and 2 Ni; C to 1 Ni (×2)"}, "after": {"eV_against_the_top_on_the_structures_mesh": -0.28, "parting_Ni1–C6_Å": 3.24, "bonded": "Ni to 2 Al and 2 Ni; C to 2 Ni; C to 1 Ni"}}, "at_the_top": {"bonds_to_the_slab_Å": {"Ni1–Ni(s)": [2.52, 2.54], "Ni1–Al(s)": [2.69, 2.69], "C6–Ni(s)": [1.79], "C8–Ni(s)": [1.78]}, "own_bonds_Å": {"Ni1–C2": 1.8, "C2–O3": 1.15, "Ni1–C4": 1.8, "C4–O5": 1.15, "Ni1–C6": 2.15, "C6–O7": 1.18, "Ni1–C8": 2.22, "C8–O9": 1.18}, "bader_charge_e": -0.99, "bader_charges_e": {"Ni1": 0.18, "C2": 0.92, "O3": -1.11, "C4": 0.92, "O5": -1.11, "C6": 0.74, "O7": -1.12, "C8": 0.73, "O9": -1.12}, "work_function_eV": {"the_layer_alone": 4.51, "with_it": 4.55}, "wavenumbers_cm-1": "11 44 69 80 82 90 93 98 117 142 166 278 292 325 367 399 399 408 426 443 457 471 492 1825 1835 1989 2017", "to_the_nearest_spectators_Å": ["O9–H(l) 2.63", "O9–H(l) 2.64"], "structure_Å": "Ni1 0.00 0.00 1.59; C2 -1.16 0.86 2.66; O3 -1.83 1.36 3.46; C4 1.20 -0.81 2.66; O5 1.89 -1.28 3.46; C6 -1.24 -1.75 1.49; O7 -1.62 -2.29 2.47; C8 1.28 1.81 1.47; O9 1.64 2.33 2.46; Al(s) -1.54 1.10 -0.32; Al(s) 1.55 -1.08 -0.32; Ni(s) 1.01 1.42 -0.25; Ni(s) -1.00 -1.41 -0.25; H(l) 4.18 3.03 2.43; H(l) 1.47 4.96 2.43"}}, "notes": ["The clean face's top is no saddle."], "doubts": ["Some of these results are doubtful; see the notes after them."], "notes_on_the_results": {"doubts": ["In rev-vdW-DF2 2 of 5 starts of Ni(CO)4* didn't stay as they were. The lowest of those became Ni(CO)3* + CO*, 0.29 eV below the given state, which may be short-lived.", "Another path has a saddle in rev-vdW-DF2, at +0.09 eV from this top."]}, "run_times": ["a search for a fragment's layers with the learned potential PET-MAD (148 atoms): 3,799 s on 16 vCPUs (AMD EPYC).", "anneals by molecular dynamics, and relaxations with a learned potential, and not DFT (78 atoms): 136 s on one shared H100.", "relaxations with a learned potential, and not DFT (78 atoms): 1 s on one shared H100.", "rev-vdW-DF2 relaxation of a slab in our DFT code, 5 runs (78 atoms): 48 to 147 s each on 16 vCPUs (AMD EPYC, Intel Xeon).", "rev-vdW-DF2 single point on a slab in our DFT code, with a search for lower electronic states, 3 runs (78 to 87 atoms): 24 to 433 s each on 16 vCPUs (AMD EPYC).", "a search for a fragment's poses with the learned potential PET-MAD (73 atoms): 738 s on 16 vCPUs (AMD EPYC).", "a search for a step's saddles with the learned potential PET-MAD, 2 runs (73 to 87 atoms): 2,562 to 2,867 s each on 16 vCPUs (AMD EPYC).", "a search for a fragment's poses among spectators with the learned potential PET-MAD (87 atoms): 890 s on 16 vCPUs (AMD EPYC).", "rev-vdW-DF2 search for a saddle and its ends in our DFT code, with the learned potential PET-MAD choosing the steps (87 atoms): 2,211 s on 16 vCPUs (Intel Xeon).", "r²SCAN+rVV10 single point on a slab in our DFT code, with a search for lower electronic states, 2 runs (78 to 87 atoms): 88 to 199 s each on 16 vCPUs (AMD EPYC).", "optB88-vdW single point on a slab in our DFT code, with a search for lower electronic states, 2 runs (78 to 87 atoms): 30 to 133 s each on 16 vCPUs (AMD EPYC, Intel Xeon).", "RPBE single point on a slab in our DFT code, with a search for lower electronic states, 2 runs (78 to 87 atoms): 20 to 100 s each on 16 vCPUs (AMD EPYC, Intel Xeon).", "rev-vdW-DF2 force constants of an adsorbate by finite differences in our DFT code, 2 runs (87 atoms): 323 to 533 s each on 16 vCPUs (AMD EPYC, Intel Xeon)."]}